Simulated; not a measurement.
{"formula": "BiCu3S3", "space_group": "P2_12_12_1", "property": "relaxed structure and ground state", "method": {"name": "r²SCAN-L", "program": "VASP 6.6.1", "in_general": "The crystal is relaxed with density functional theory in VASP, a plane-wave PAW code, using r²SCAN-L, a meta-GGA functional that takes the density's Laplacian in place of the orbitals' kinetic energy, with spin. DFT starts from a learned potential's guess (PET-MAD or PET-OMat) where that lies near the starting structure, and from the starting structure too where the guess goes far. A few collinear magnetic orders are tried wherever a moment survives, and the relaxation keeps the starting symmetry unless such an order lowers it. All this is at 0 K, for perfectly ordered crystals, without zero-point energy, spin–orbit coupling, a Hubbard U or long-range dispersion forces. VASP gives the energies, forces and stresses, and our own optimiser moves the atoms and the cell, with the stress corrected for the finite cutoff. With moments it converges badly in VASP at these settings. In our tests on 16 small magnets a tenth of its runs failed, and only four crystals had a result after four or more hours on 16 CPUs. Four elements that it doesn't take here converged in it to energies that seem too low by over 0.1 eV per atom, and a compound could do the same.", "caveats": ["Spin–orbit coupling, which is left out, may narrow or close this gap. In our tests on 266 insulators with bismuth, pooled over methods from PBE and r²SCAN to hybrids and G₀W₀, it took 0.45 eV off the gap in the median, and up to 1.7.", "In our tests this functional took one or more elements, which it isn't run on, to energies that seem too low by over 0.1 eV per atom. A compound could do the same."]}, "structure": {"cell": {"a": 6.701, "b": 7.704, "c": 10.51}, "sites": [["Bi", "4a", 0.124, 0.1909, 0.2633], ["Cu", "4a", 0.03, 0.5551, 0.543], ["Cu", "4a", 0.064, 0.1762, 0.5976], ["Cu", "4a", 0.1274, 0.363, 0.9152], ["S", "4a", 0.0909, 0.8065, 0.4259], ["S", "4a", 0.1025, 0.825, 0.0604], ["S", "4a", 0.1212, 0.5521, 0.7496]], "relaxed_in": "r²SCAN-L", "starting_structure": "a measured one from the Crystallography Open Database", "before_relaxation": {"space_group": "P2_12_12_1", "cell": {"a": 6.716, "b": 7.723, "c": 10.395}, "sites": [["Bi", "4a", 0.1286, 0.1972, 0.256], ["Cu", "4a", 0.0263, 0.5573, 0.5356], ["Cu", "4a", 0.0784, 0.1904, 0.6047], ["Cu", "4a", 0.1376, 0.3518, 0.9017], ["S", "4a", 0.0862, 0.8214, 0.4305], ["S", "4a", 0.0922, 0.8177, 0.0633], ["S", "4a", 0.1092, 0.5542, 0.7462]]}}, "values": {"volume_Å3_per_atom": 19.38, "density_g_per_cm3": 6.07, "formation_energy_eV_per_atom": -0.283, "band_gap_eV": 0.91, "least_direct_gap_eV": 1.04, "magnetic_order": "none"}, "measured": ["Measured at an unlisted temperature: a = 6.716 Å, b = 7.723 Å and c = 10.395 Å (Kocman and Nuffield, Acta Crystallographica B, 1973; COD 9007578). The relaxed volume is 0.6% larger. In the measured cell, the relaxed fractional coordinates put every atom within 0.18 Å of its measured place."], "notes_on_the_results": {"notes": ["Relaxed BiCu₃S₃: space group P2_12_12_1, 28 atoms in the primitive cell, 19.38 Å³ per atom, 6.07 g/cm³", "Neighbours: Bi has 4 S (2 at 2.61, 1 at 2.62 and 1 at 3.43 Å) [BiS₃ trigonal pyramid; 2 more S at 3.54 to 3.62 Å]. Cu1 has 4 S (2 at 2.26, 1 at 2.33 and 1 at 3.15 Å) and 3 Cu (1 at 2.63, 1 at 2.73 and 1 at 2.98 Å) [CuS₄, with angles of 86 to 124°]. Cu2 has 3 S (1 at 2.24, 1 at 2.27 and 1 at 2.31 Å) and 1 Cu at 2.74 Å [CuS₃ trigonal plane]. Cu3 has 3 S (1 at 2.26, 1 at 2.27 and 1 at 2.30 Å) and 3 Cu (1 at 2.63, 1 at 2.73 and 1 at 2.74 Å). S1 has 5 Cu (3 at 2.26 to 2.33 and 2 at 3.15 to 3.38 Å) and 2 Bi at 2.61 and 3.43 Å. S2 and S3 have 3 Cu at 2.24 to 2.31 Å and 1 Bi at 2.61 to 2.62 Å. The shortest Bi–Cu distance is 3.45 Å.", "DFT ends in this structure from the starting structure. From a learned potential's guess it ends with 16 of the 28 atoms over 0.15 Å from their places here, by up to 0.32 Å for Cu, in a cell that is strained by up to 2%. That is 17 meV higher for all 28 atoms together.", "Formation energy: −0.283 eV per atom, from rhombohedral Bi (space group R-3m), fcc Cu (space group Fm-3m) and orthorhombic S₈ (space group Fddd).", "Magnetism: no moments survive from a start with parallel spins.", "Band gap (r²SCAN-L): 0.91 eV, indirect, from Γ to a point near k = (0.5, 0.12, 0.5). The least direct gap is 1.04 eV, at a point near k = (0, 0.17, 0). Spin–orbit coupling, which is left out, may narrow or close this gap. In our tests on 266 insulators with bismuth, pooled over methods from PBE and r²SCAN to hybrids and G₀W₀, it took 0.45 eV off the gap in the median, and up to 1.7. Here k is in the reciprocal axes of the conventional cell."]}, "run_times": {"this_calculation": ["The learned potential PET-MAD, first guess at the structure, which DFT may not use (28 atoms): 15 s on 4 vCPUs (Intel Xeon).", "VASP, r²SCAN-L single point, 7 runs (28 atoms): from 6.1 min (12 k-points, spin-polarised, light settings) to 18 min (64 k-points) on 16 vCPUs, summing to 66 min.", "The learned potential PET-OMat, finite-difference Hessian to precondition DFT's relaxation, 3 runs (28 atoms): 11 to 17 s each on 4 vCPUs (AMD EPYC), summing to 44 s.", "VASP, r²SCAN-L relaxation, 3 runs (28 atoms): from 22 min (24 k-points, 7 steps) to 25 min (12 k-points, 13 steps) on 16 vCPUs (Intel Xeon), summing to 69 min.", "VASP, r²SCAN-L single point with band energies (28 atoms, 24 k-points, bands at 80 k-points): 39 min on 16 vCPUs (AMD EPYC).", "Together these used 47 vCPU-hours."]}}